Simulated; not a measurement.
{"formula": "Ti6CuAl5", "space_group": "Cmmm", "property": "magnetic ground state among collinear orders", "method": {"name": "r²SCAN", "program": "dft", "known_error": "On metals with no moment on V to Ni or in an f shell in our tests, it told rightly whether a magnet has a net moment or is an antiferromagnet in 4 of 7, gave moments to 7 of 18 that have no magnetic order, and made weak magnets' moments several times too large. Its competing phases and elements may have used any of our builds. Put on one zero, their energies agreed within 0.13 meV per atom in nine of ten, but about one magnetic run in fifty ended in another state."}, "notes": ["The moments are spins alone, and a site's is that within a sphere whose radius is about 0.4 of its atom's shortest bond.", "A label such as Ti1 counts that element's sites, in the structure's order.", "r²SCAN can give a metal moments that are too large, or that the real one lacks, and can choose the wrong order."], "caution": "Some of these results are doubtful; see the notes after them.", "structure": {"cell": {"a": 3.935, "b": 11.742, "c": 8.264}, "sites": [["Ti", "4k", 0, 0, 0.2522], ["Ti", "8n", 0, 0.3337, 0.2434], ["Cu", "2b", 0.5, 0, 0], ["Al", "2c", 0.5, 0, 0.5], ["Al", "4i", 0, 0.1584, 0], ["Al", "4j", 0, 0.1675, 0.5]], "relaxed_in": "r²SCAN", "starting_structure": "a calculated one from the Alexandria database"}, "values": {"magnetic_order": "antiferromagnetic", "kind_of_order_is_decided_in_this_method": true, "net_moment_μB_per_formula_unit": 0.0, "site_moments_μB": {"Ti1": [0.81, -0.81], "Ti2": [0.79, -0.79]}, "list_of_orders": [{"order": "the ground state's order (spins opposed in none of the Ti1–Ti2 pairs at 2.78 Å, none of the Ti2–Ti2 pairs at 2.79 Å, all at 4.01 Å and all of the Ti1–Ti1 pairs at 4.07 Å)", "energy_meV_per_magnetic_atom": -6.4}, {"order": "spins opposed in none of the Ti1–Ti2 pairs at 2.78 Å, all of the Ti2–Ti2 pairs at 2.79 Å, all at 4.01 Å and all of the Ti1–Ti1 pairs at 4.07 Å", "energy_meV_per_magnetic_atom": -1.2}, {"order": "spins opposed in none of the Ti1–Ti2 pairs at 2.78 Å, none of the Ti2–Ti2 pairs at 2.79 Å, all at 4.01 Å and none of the Ti1–Ti1 pairs at 4.07 Å", "energy_meV_per_magnetic_atom": -0.7}, {"order": "parallel spins", "energy_meV_per_magnetic_atom": 0}, {"order": "spins opposed in all of the Ti1–Ti2 pairs at 2.78 Å, none of the Ti2–Ti2 pairs at 2.79 Å, none at 4.01 Å and all of the Ti1–Ti1 pairs at 4.07 Å (0.5 μB on Ti)", "energy_meV_per_magnetic_atom": 11.2}]}, "ground_state": {"method": "r²SCAN", "program": "dft", "energy_above_hull_meV_per_atom": 12}, "notes_on_the_results": {"notes": ["By their coarse meshes of k-points, the list's energies can be several meV off.", "Spins are parallel out to 3.93 Å, and opposed in all of the Ti2–Ti2 pairs at 4.02 Å and in all of the Ti1–Ti1 pairs at 4.10 Å. The spins form alternating (001) layers, 4.2 Å apart.", "This is the lowest state found from 34 collinear starts. The list's distances and energies, per Ti, are from rougher runs with fewer k-points, on the structure relaxed from parallel spins. With the two compared states relaxed and with the full k-points, this state lies 10.8 meV per Ti below parallel spins. The list leaves out further states, from −0.4 up."]}}